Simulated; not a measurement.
{"formula": "TlInCl4", "space_group": "I4_1/amd", "property": "effective masses", "method": {"name": "r²SCAN+rVV10 without spin–orbit coupling or phonons, as the bare bands' conductivity masses, averaged over each edge's carriers at 300 K", "program": "The DFT code and BoltzTraP2 26.3.1", "known_error": "Without spin–orbit coupling, masses in compounds of Tl, Pb, Bi, Po or At can be far off, and in our tests on two lead chalcogenides were about four times the measured ones or more."}, "notes": ["A carrier's mass is the harmonic mean over directions.", "The distance to the next band is the least at one k-point, among the states within 0.1 eV of the edge.", "Spin–orbit coupling on its heavy atoms can change the masses markedly.", "Coordinates of k are in the reciprocal axes of the conventional cell.", "The remaining notes are on the crystal's structure and ground state.", "Without spin–orbit coupling, the gap in r²SCAN+rVV10 of a halide of Tl or Pb is typically about 10% too narrow.", "With spin–orbit coupling a gap in r²SCAN+rVV10 is usually too narrow, so it needn't be nearer the real one than the gap without."], "caution": "The crystal's structure or ground state is in some doubt; see the notes after the results.", "values": {"electron_mass_mₑ": 0.94, "electron_masses_by_direction_mₑ": {"in the ab plane": 0.65, "along c": 7.9}, "electron_density_of_states_mass_mₑ": 3.3, "effective_density_of_conduction_states_at_300_K_per_cm3": 1.5e+20, "conduction_bottom_at": "zone-boundary point k = (0.5, 0.5, 0)", "distance_to_the_next_conduction_band_eV": 0.0, "hole_mass_mₑ": 1.7, "hole_masses_by_direction_mₑ": {"in the ab plane": 1.5, "along c": 2.7}, "hole_density_of_states_mass_mₑ": 4.2, "effective_density_of_valence_states_at_300_K_per_cm3": 2.2e+20, "valence_top_at": "near k = (0.34, 0.34, 0)", "distance_to_the_next_valence_band_eV": 0.0}, "structure": {"origin_choice": 2, "cell": {"a": 9.977, "c": 8.402}, "sites": [["Tl", "4a", 0, 0.75, 0.125], ["In", "4b", 0, 0.25, 0.375], ["Cl", "16h", 0, 0.0622, 0.2017]], "relaxed_in": "r²SCAN+rVV10", "starting_structure": "a calculated one from the Alexandria database"}, "ground_state": {"method": "r²SCAN+rVV10", "program": "dft", "energy_above_hull_meV_per_atom": 88, "magnetic_order": "none"}, "notes_on_the_results": {"notes": ["Two bands meet at the conduction bottom, to within 5 meV.", "The remaining notes are on the crystal's structure and ground state.", "Another structure of this formula, one built by analogy with a form of TlGaCl₄, in space group Pnma, lies 23 meV per atom below the crystal."]}, "run_times": {"this_property": ["r²SCAN+rVV10 single point with band energies, 2 runs (12 atoms, 3×3×3 k-mesh): 8 s (bands at 2 k-points) and 18 s (bands at 18 k-points) on 4 vCPUs (Intel Xeon).", "r²SCAN+rVV10 single point with band energies, 5 runs (12 atoms, 3×3×3 k-mesh): from 9 s (bands at 112 k-points) to 18 s (bands at 320 k-points) on 16 vCPUs, summing to 66 s.", "BoltzTraP2, band interpolation and Boltzmann transport (12 atoms, 4 bands, 515 irreducible k-points): 10 s on 4 vCPUs (AMD EPYC).", "Together these used 20 vCPU-minutes."]}}